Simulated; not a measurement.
{"material": "Sn4As3", "space_group": "R-3m (166)", "method": "Plane-wave PAW DFT in our DFT code, on a perfect, fully ordered crystal, which may really be disordered, or stable only at another pressure or temperature. The main method, r²SCAN, relaxed it at 0 K within its space group, and searched its primitive cell for a lower electronic or magnetic state. Its Fermi surface is in r²SCAN, PBEsol, LAK (the meta-GGA of Lebeda, Aschebrock and Kümmel), HSE06 and r²SCAN with spin–orbit coupling, all from that structure and any moments, with no further search. Spin–orbit coupling is left out unless it's named. The interpolated bands were cut into sheets at a row of energies, for a thermal mean at 295 K, and Chambers's formula was summed over the electrons' semiclassical orbits on them, without magnetic breakdown. Except in any section on phonons, the scattering isn't calculated. Every state is assumed to have either the same mean free path λ or the same relaxation time, whose size then cancels from the weak-field Hall coefficient. In r²SCAN, PBEsol, LAK, HSE06 and r²SCAN with spin–orbit coupling the sheets are the program's coarser ones, since the run with the usual ones failed. The Hall tensors for assumed scattering in r²SCAN, PBEsol, LAK, HSE06 and r²SCAN with spin–orbit coupling, at 295 K, and any bands' parts of them, come instead from further runs, in which our own code summed the weak-field limit of Chambers's formula over the sheets' triangles, with no orbits. Those sheets were cut at the usual accuracy, though in r²SCAN, LAK, HSE06 and r²SCAN with spin–orbit coupling without the program's optional refinement.", "definitions": "The Hall tensor R is that of E = (R B) × J, and is negative for electrons. Its mean is a third of its trace. The Hall density is 1/|eR|, from that mean, and counts the carriers only for a single round pocket. ρλ is the resistivity times an equal path, and its mean is that of the mean conductivity. The Hall mobility is the size of the mean R over the mean resistivity, so in an anisotropic metal it mixes directions. It's left out where the anisotropy is extreme, or puts it above the mobility for every choice of axes. The ballistic conductance is per area of the named plane. x lies along a, y in the plane of a and b, and z at right angles to both.", "tests": "Our tests, as shares of a Hall tensor's largest component (or of 0.5e-10 m³/C, if that is more), for assumed scattering: in the main method, finer meshes and sheets moved about 4,000 metals' tensors at 0 K by a median 0.3%, about one in 100 by over 10%, and the worst by 56%. Our own sum over the triangles stands in for the orbits where the usual sheets failed, where ρλ differs over tenfold between directions, or where the tensors at 0 and 295 K lie very far apart. In PBEsol, VASP with BoltzTraP2 repeated 131 cells of up to 8 atoms within a median 2.5% for equal paths and 5% for equal times, though a tenth were over about 20% off, and the worst 73%. The finer settings moved the mean transverse magnetoresistance at 100 T nm by a median 0.3% of itself and up to 20%, where it's over 0.001%. HSE06's k-mesh is twice as coarse as the others', and neither it nor the phonons' meshes were tested.", "lab_check": "Our Hall coefficients missed their lab check, which was fixed beforehand for equal paths. In 15 nonmagnetic compounds at room temperature, two of them silicides and none an aluminide, the main method's differed from the measured ones by a median 59%, with one sign wrong, and 5 of 14 elements' signs were wrong too. For equal times the compounds' differed by 57%, with no sign wrong. With the phonons' own scattering they differed by 39%, with no sign wrong, in the 14 that gave a value. Most of the measurements are of films or were read off figures, and three doubtful ones were left out. Other studies of three of our worst misses, which we looked for only afterwards, differ from those used by up to tenfold and lie nearer to ours, so these figures may overstate our errors up to twofold.", "doubts": ["Dispersion may matter to its structure, and was left out, so any weakly bound layers or chains may lie too far apart.", "Some of these results are doubtful; see the notes after them."], "with_the_phonons'_scattering": "Its phonons weren't calculated, so its stability is unchecked too.", "Hall_coefficient_at_295_K_for_assumed_scattering_1e-10_m3_C": {"r²SCAN": {"equal_mean_free_paths": {"field along a": 2.88, "field along c": 2.94, "mean": 2.9}, "equal_relaxation_times": {"field along a": -1.88, "field along c": -3.33, "mean": -2.36}}, "PBEsol": {"equal_mean_free_paths": {"field along a": 2.46, "field along c": 2.53, "mean": 2.48}, "equal_relaxation_times": {"field along a": -1.84, "field along c": -3.1, "mean": -2.26}}, "LAK": {"equal_mean_free_paths": {"field along a": 2.73, "field along c": 3.33, "mean": 2.93}, "equal_relaxation_times": {"field along a": -2.18, "field along c": -3.33, "mean": -2.56}}, "HSE06": {"equal_mean_free_paths": {"field along a": 3.4, "field along c": 3.22, "mean": 3.35}, "equal_relaxation_times": {"field along a": -1.53, "field along c": -3.48, "mean": -2.18}}, "r²SCAN with spin–orbit coupling": {"equal_mean_free_paths": {"field along a": 2.81, "field along c": 2.86, "mean": 2.83}, "equal_relaxation_times": {"field along a": -1.91, "field along c": -3.31, "mean": -2.38}}}, "its_mean_for_equal_paths": {"sign": "All 5 methods with a value have it positive, though they share that assumption.", "range_across_methods_1e-10_m3_C": 0.87, "as_percent_of_their_mean_size": 30.0, "equal_times_give_the_opposite_sign_in": ["r²SCAN", "PBEsol", "LAK", "HSE06", "r²SCAN with spin–orbit coupling"]}, "by_band_in_r²SCAN_for_equal_paths": {"about": "The bands near the Fermi level, upwards in energy, but for those with next to no part. Two that a screw axis sticks together on a face of the zone count as one.", "bands": [{"percent_of_the_conductivity": 13.6, "part_of_the_mean_Hall_coefficient_1e-10_m3_C": 2.27}, {"percent_of_the_conductivity": 30.2, "part_of_the_mean_Hall_coefficient_1e-10_m3_C": -0.143}, {"percent_of_the_conductivity": 56.2, "part_of_the_mean_Hall_coefficient_1e-10_m3_C": 0.781}]}, "magnetoresistance": {"about": "The rise of the resistivity in a field, in % and to no finer than 0.001, for equal paths. It depends only on the field times the path. A mean is over fields and currents along x, y and z. These values have no lab check.", "transverse_mean": {"r²SCAN": {"100 T nm": 4.8, "1000 T nm": 97.0}, "PBEsol": {"100 T nm": 4.9, "1000 T nm": 100.0}, "LAK": {"100 T nm": 4.5, "1000 T nm": 92.0}, "HSE06": {"100 T nm": 4.6, "1000 T nm": 95.0}, "r²SCAN with spin–orbit coupling": {"100 T nm": 4.7, "1000 T nm": 96.0}}, "longitudinal_mean": {"r²SCAN": {"100 T nm": 2.5, "1000 T nm": 48.0}, "PBEsol": {"100 T nm": 2.7, "1000 T nm": 49.0}, "LAK": {"100 T nm": 2.3, "1000 T nm": 47.0}, "HSE06": {"100 T nm": 2.4, "1000 T nm": 47.0}, "r²SCAN with spin–orbit coupling": {"100 T nm": 2.5, "1000 T nm": 48.0}}, "in_r²SCAN_at_100_T_nm": {"field along x": {"current along x": 2.1, "current along y": 3.4, "current along z": 3.5}, "field along y": {"current along x": 3.4, "current along y": 2.1, "current along z": 3.5}, "field along z": {"current along x": 7.5, "current along y": 7.5, "current along z": 3.3}}}, "Fermi_surface": {"r²SCAN": {"rho_lambda_1e-16_ohm_m2": {"along a": 16.3, "along c": 29.6, "mean": 19.1}, "mean_speed_1e5_m_s": 9.6, "ballistic_conductance_1e15_S_m2": {"(0001)": 0.296, "(10-10)": 0.428, "(11-20)": 0.436, "(10-11)": 0.424}}, "PBEsol": {"rho_lambda_1e-16_ohm_m2": {"along a": 15.4, "along c": 28.0, "mean": 18.1}, "mean_speed_1e5_m_s": 9.35, "ballistic_conductance_1e15_S_m2": {"(0001)": 0.315, "(10-10)": 0.453, "(11-20)": 0.457, "(10-11)": 0.45}}, "LAK": {"rho_lambda_1e-16_ohm_m2": {"along a": 17.2, "along c": 31.2, "mean": 20.2}, "mean_speed_1e5_m_s": 9.49, "ballistic_conductance_1e15_S_m2": {"(0001)": 0.279, "(10-10)": 0.405, "(11-20)": 0.415, "(10-11)": 0.401}}, "HSE06": {"rho_lambda_1e-16_ohm_m2": {"along a": 16.8, "along c": 30.4, "mean": 19.8}, "mean_speed_1e5_m_s": 10.1, "ballistic_conductance_1e15_S_m2": {"(0001)": 0.285, "(10-10)": 0.413, "(11-20)": 0.421, "(10-11)": 0.41}}, "r²SCAN with spin–orbit coupling": {"rho_lambda_1e-16_ohm_m2": {"along a": 16.3, "along c": 30.0, "mean": 19.2}, "mean_speed_1e5_m_s": 9.47, "ballistic_conductance_1e15_S_m2": {"(0001)": 0.294, "(10-10)": 0.427, "(11-20)": 0.435, "(10-11)": 0.423}}}, "at_0_K": {"Hall_coefficient_1e-10_m3_C": {"r²SCAN": {"equal_mean_free_paths": {"field along a": 3.01, "field along c": 2.94, "mean": 2.98}, "equal_relaxation_times": {"field along a": -1.88, "field along c": -3.34, "mean": -2.37}}}, "largest_change_of_a_component_with_finer_meshes_and_sheets_in_r²SCAN": {"equal_mean_free_paths": {"1e-10_m3_C": 0.051, "percent_of_the_largest_component": 1.7}, "equal_relaxation_times": {"1e-10_m3_C": 0.013, "percent_of_the_largest_component": 0.4}}}, "copper_calculated_likewise": {"Hall_coefficient_at_295_K_1e-10_m3_C": {"with_the_phonons'_scattering": {"r²SCAN": -0.399, "PBEsol": -0.389, "RPBE": -0.477}, "equal_mean_free_paths": {"r²SCAN": -0.357, "PBEsol": -0.358, "LAK": -0.35, "HSE06": -0.375}, "equal_relaxation_times": {"r²SCAN": -0.452, "PBEsol": -0.453, "LAK": -0.444, "HSE06": -0.472}}, "transverse_magnetoresistance_at_100_T_nm_percent": {"r²SCAN": 0.027, "PBEsol": 0.027, "LAK": 0.027, "HSE06": 0.028}}, "structure_in_r²SCAN": {"conventional_cell": {"lengths_A": [4.1113, 4.1113, 36.4382], "angles_deg": [90.0, 90.0, 120.0]}, "primitive_vectors_A": [[2.0556, 1.1868, 12.1461], [-2.0556, 1.1868, 12.1461], [0.0, -2.3736, 12.1461]], "fractional_sites": [["Sn", 0.1352, 0.1352, 0.1352], ["Sn", 0.8648, 0.8648, 0.8648], ["Sn", 0.2892, 0.2892, 0.2892], ["Sn", 0.7108, 0.7108, 0.7108], ["As", 0.0, 0.0, 0.0], ["As", 0.4299, 0.4299, 0.4299], ["As", 0.5701, 0.5701, 0.5701]]}, "notes_on_the_results": {"doubts": ["The mean Hall coefficient's sign depends on the scattering: r²SCAN's for equal paths is the opposite of that for equal times, and so may be wrong."]}, "run_times": ["r²SCAN relaxation of the crystal, with a search for lower electronic states, in our DFT code (7 atoms): 299 s on 32 vCPUs (Intel Xeon).", "r²SCAN Fermi sheets at 295 K, with their orbits in a magnetic field, in our DFT code, in which at least one calculation stopped for want of memory: 134 s on 16 vCPUs (Intel Xeon).", "r²SCAN Fermi sheets at 295 K, with their orbits in a magnetic field, in our DFT code (7 atoms): 115 s on 16 vCPUs (Intel Xeon).", "r²SCAN Fermi sheets at 0 K, with their orbits in a magnetic field, in our DFT code, 2 runs (7 atoms): 115 to 160 s each on 16 vCPUs (Intel Xeon).", "PBEsol Fermi sheets at 295 K, with their orbits in a magnetic field, in our DFT code, in which at least one calculation stopped for want of memory: 84 s on 16 vCPUs (Intel Xeon).", "PBEsol Fermi sheets at 295 K, with their orbits in a magnetic field, in our DFT code (7 atoms): 53 s on 16 vCPUs (AMD EPYC).", "LAK Fermi sheets at 295 K, with their orbits in a magnetic field, in our DFT code, in which at least one calculation stopped for want of memory: 56 s on 16 vCPUs (AMD EPYC).", "LAK Fermi sheets at 295 K, with their orbits in a magnetic field, in our DFT code (7 atoms): 133 s on 16 vCPUs (Intel Xeon).", "HSE06 Fermi sheets at 295 K, with their orbits in a magnetic field, in our DFT code, in which at least one calculation stopped for want of memory: 143 s on 16 vCPUs (Intel Xeon).", "HSE06 Fermi sheets at 295 K, with their orbits in a magnetic field, in our DFT code (7 atoms): 60 s on 16 vCPUs (AMD EPYC).", "r²SCAN with spin–orbit coupling Fermi sheets at 295 K, with their orbits in a magnetic field, in our DFT code, in which at least one calculation stopped for want of memory: 147 s on 16 vCPUs (AMD EPYC).", "r²SCAN with spin–orbit coupling Fermi sheets at 295 K, with their orbits in a magnetic field, in our DFT code (7 atoms): 163 s on 16 vCPUs (Intel Xeon).", "r²SCAN Fermi sheets at 295 K, for the sum over their triangles, in our DFT code (7 atoms): 81 s on 16 vCPUs (Intel Xeon).", "PBEsol Fermi sheets at 295 K, for the sum over their triangles, in our DFT code (7 atoms): 935 s on 16 vCPUs (Intel Xeon).", "LAK Fermi sheets at 295 K, for the sum over their triangles, in our DFT code (7 atoms): 150 s on 16 vCPUs (Intel Xeon).", "HSE06 Fermi sheets at 295 K, for the sum over their triangles, in our DFT code (7 atoms): 333 s on 16 vCPUs (Intel Xeon).", "r²SCAN with spin–orbit coupling Fermi sheets at 295 K, for the sum over their triangles, in our DFT code (7 atoms): 624 s on 16 vCPUs (AMD EPYC)."]}